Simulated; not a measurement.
{"formula": "MnPd6Sb", "space_group": "P4/mmm", "property": "orbital make-up of the electronic states", "method": {"name": "r²SCAN, with Löwdin's projections of the states", "program": "our DFT code", "known_error": "In our tests on 61 crystals, our DFT code and VASP agreed within 0.05 eV on a centre and 1 point on a share nine times in ten, but another choice of orbitals often changes a share by 10 to 60% of itself, and typically moves a centre by 0.1 eV, or by 0.3 for an early metal's d and 0.7 for a metal's p."}, "notes": ["Our DFT code projects the states on free atoms' orbitals, made orthogonal by Löwdin's method, and our own script averages over energy, so counts and shares are approximate.", "A shell's centre is the mean energy of the middle 80% of its filled states, over all its element's atoms, and its marks are the means around their 10% and 90% points. Its count includes its share of the bonds, so a formally empty shell has one too.", "Energies are from the Fermi level, and states are counted down to −12 eV, or −17 for Sb 5s and Sb 5p. A shell may have gaps between its marks, so its centre is a mean and needn't be a level. Weight in a distant band can pull a mark far out, and the centre too.", "Densities of states are of both spins, and are converged to about 5%, except beside narrow peaks and in dips. Those at the Fermi level are averaged over about 0.1 eV, so beside a steep edge they take in its tail.", "The rest of the states lies in shells that aren't named, such as most elements' outer s, or in no orbital, as between the atoms. Most metals' empty p shells aren't projected on, so their neighbours' counts and shares take in part of that weight.", "These states are calculated without spin–orbit coupling, which would split Sb 5p.", "The remaining notes are on the crystal's structure and ground state.", "r²SCAN can give a metal moments that are too large, or that the real one lacks, and can choose the wrong order."], "structure": {"cell": {"a": 5.571, "c": 4.005}, "sites": [["Mn", "1a", 0, 0, 0], ["Pd", "2f", 0, 0.5, 0], ["Pd", "4k", 0.247, 0.247, 0.5], ["Sb", "1c", 0.5, 0.5, 0]], "relaxed_in": "r²SCAN", "starting_structure": "a calculated one from the Alexandria database"}, "values": {"filled_shells": {"Mn 3d": {"electrons_per_atom": 5.4, "centre_eV": -2.99, "lower_mark_eV": -4.6, "upper_mark_eV": -1.2}, "Pd 4d": {"electrons_per_atom": 9.4, "centre_eV": -2.69, "lower_mark_eV": -4.7, "upper_mark_eV": -0.8}, "Sb 5s": {"electrons_per_atom": 1.6, "centre_eV": -9.8, "lower_mark_eV": -11.3, "upper_mark_eV": -1.3}, "Sb 5p": {"electrons_per_atom": 3.0, "centre_eV": -4.92, "lower_mark_eV": -6.3, "upper_mark_eV": -1.7}}, "states_at_the_fermi_level_per_eV_per_atom": 0.49, "mean_states_per_eV_per_atom_in_ranges_from_the_fermi_level": {"−1.5 to 0 eV": 1.26, "−0.3 to 0 eV": 0.83, "0 to 0.3 eV": 0.3, "0 to 1.5 eV": 0.34}, "shares_at_the_fermi_level_percent": {"Pd 4d": 71, "Sb 5p": 7, "Mn 3d": 3, "Sb 5s": 1, "the rest": 19}, "states_at_the_fermi_level_per_eV_per_atom_of_its_element": {"Mn 3d": 0.13, "Pd 4d": 0.47, "Sb 5s": 0.026, "Sb 5p": 0.26}}, "ground_state": {"method": "r²SCAN", "program": "our DFT code", "energy_above_hull_meV_per_atom": 8, "magnetic_order": "antiferromagnetic"}, "notes_on_the_results": {"notes": ["Within 1.5 eV of the Fermi level the density of states, per eV and atom and averaged over about 0.1 eV, is highest (1.98) at the lower end of that range. Within 1.5 eV of the Fermi level it is lowest (0.25) at +0.30 eV."]}, "run_times": {"this_property": ["Our DFT code, r²SCAN single point with density of states (16 atoms, 252 k-points, 1,152-point k-mesh for the density of states, spin-polarised): 79 s on 16 vCPUs (AMD EPYC)."]}}